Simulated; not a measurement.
{"film": "amorphous Ga–Zn oxide (Ga:Zn = 2:1)", "defect": "one added H", "method": "Plane-wave PAW DFT in VASP 6.6.1, with the potentials In_d, Ga_d_GW, Zn, O and H, at 450 eV, in a periodic amorphous cell of about 72 metal atoms, made self-consistent at the one k-point (¼, ¼, ¼). Each run begins with a rough one in PBEsol, which in a charged cell gives a BRMIX warning, as it starts from neutral atoms. Every run is a single point at a structure that r²SCAN relaxed in our DFT code, in a cell that a learned potential had quenched. A defect's structure is a minimum from a search about one site. It needn't be the lowest there, nor its charge the stable one. The cell has one defect for about 100 O, and a uniform background cancels any charge. Its O are matched to the perfect film's by the least movement, which also names any vacant site, and a distance from the defect is from the nearest of that site and its H. r²SCAN and LAK are meta-GGAs, and HSE06 is a screened hybrid. A quadrupole coupling, as NMR sees it, is C_Q = eQV_zz/h, where V_zz is the largest principal value in size of the electric field gradient at the nucleus, with the atoms at rest and no spin. η is that tensor's asymmetry, from 0 to 1, and near 1 the sign of C_Q means little. Q is 2.85783 for ²H, −25.58 for ¹⁷O, 772 for ¹¹⁵In, 107 for ⁷¹Ga and 122 for ⁶⁷Zn, in mb (Pyykkö, Mol. Phys. 116, 1328, 2018), the last good to 8%. The cores are frozen, so their polarisation is left out. The atoms described are any H, any hydroxyl's O, the nearest metal to any H on metal and, where electrons are trapped, the nearby metal or pair of metals whose spheres gain most s electrons in r²SCAN. Beside an H, those must also match the metals that hold the electrons in our DFT code. If that leaves no O or no metal, the most changed one is added, which is that within 4 Å whose 1s level the defect moves most, up or down. In, Ga and Zn count as bonded to O within 2.65, 2.35 and 2.5 Å, and to H within 2.45, 2.2 and 2.25, and H to O within 1.3.", "film's_making": "The film is modelled by 8 cubic, periodic and stoichiometric cells of 168 atoms, with no surface and no hydrogen of their own. A learned potential cooled each from a melt, at 10 K/ps from 1,900 to 700 K, at no pressure. r²SCAN relaxed the cells to zero pressure, though a cube keeps a shear stress of about 1 GPa, and aged them: it put a vacancy (neutral, and +2) or a proton at each O, or a hydride beside each metal atom, relaxed, undid that and relaxed again, and kept any form that was over 0.04 eV lower with no O–O or metal–metal bond. A wider search can still find lower ones. A sputtered or ALD film isn't made so, and its structure may differ.", "known_errors": "Against PySCF's r²SCAN with all electrons in 11 small molecules, the gradients at In, Ga and Zn were on average 10 to 12% too small with the usual potentials, and 2 to 4% with semicore ones, which free the next s and p shells. With either they were about 4% too small at O, and 3% too large at H. In four cells of amorphous InGaZnO₄, semicore potentials raised In's by 10%, Ga's by 9% and Zn's by 4%. No value here is corrected for that. In five defects' cells with the usual potentials, a cutoff of 600 eV or four k-points moved an element's in r²SCAN by under 1% on average. No larger cell was tried, and no second code has repeated a film.", "lab_check": "Against seven measured couplings of Zn, Ga and O in crystalline oxides and hydroxides, r²SCAN's median miss was 20%, which misses our bar of 15%, LAK's 20% and HSE06's 18%. r²SCAN's were 20 to 26% too small at three Ga, 43% at the one Zn, and up to 17% too large at three O. With semicore potentials, which we tried afterwards, its median miss was 18%. We found none at In or H, or in a film.", "series": "Quadrupole couplings: added H atoms in amorphous Ga–Zn oxide (Ga:Zn = 2:1)", "cell": {"name": "cell 7, site 136, from a search of the whole cell", "atoms_with_no_defect": "Ga48 Zn24 O96", "side_Å": 12.9, "film's_density_g/cm³": 5.08}, "charge": "−1", "hydrogen_is": "a hydroxyl", "atoms_within_4_Å_of_the_defect_or_described_below,_by_their_numbers_in_this_cell,_xyz_in_Å": "H 168: 0.00 0.00 0.00; O 124: -0.66 0.50 0.58; O 161: 1.10 -0.71 -0.84; Ga 12: 0.38 0.78 2.16; Zn 56: -1.47 1.72 -0.85; Ga 33: -0.09 -2.12 -1.36; Ga 32: 2.35 -0.83 0.50; O 136: -0.62 -2.43 0.43; Zn 66: -1.76 -1.14 1.71; O 72: 2.11 0.60 1.71; Zn 58: 1.28 0.32 -2.59; O 155: -0.72 1.02 -2.78; O 131: -0.25 -0.73 2.97; O 154: -1.75 -1.56 -2.09; O 98: -3.13 0.66 -0.74; Ga 47: -3.18 -1.17 -0.96; O 76: 2.15 -2.40 1.53; O 158: 0.52 -1.24 -3.42; O 93: -0.43 2.30 2.85; Ga 24: 0.55 -3.52 1.27; Zn 49: -0.72 3.54 1.22; O 109: -3.26 -1.95 0.69; O 104: 3.88 -0.07 -0.09; Ga 4: -1.19 -0.66 -3.65; O 103: -2.82 0.26 2.72; Ga 9: -0.73 4.16 -1.20", "about_this_form": ["Unlike most, this form came from a search of the whole cell, and its H lies within 3.5 Å of the site.", "Its H is bonded as at charge +1, and metals nearby trap the two further electrons. Except in Ga-rich films with no In, such forms nearly always lie over their site's form at +1 in HSE06, even with the Fermi level at the conduction edge.", "The film doesn't go back once this defect is undone, so its changes include a lasting rearrangement."], "nuclei": [{"nucleus": "²H of atom 168", "is": "a hydroxyl's H", "neighbours_(and_how_many_O_each_metal_has)": "nearest O at 1.008 and 1.56 Å; its O has Ga at 1.92 Å (4 O), Zn at 2.05 Å (3 O), Zn at 2.28 Å (5 O)", "C_Q_MHz": {"r²SCAN": 0.17, "LAK": 0.167, "HSE06": 0.171}, "η": {"r²SCAN": 0.12, "LAK": 0.13, "HSE06": 0.12}}, {"nucleus": "¹⁷O of atom 124", "is": "a hydroxyl's O", "neighbours_(and_how_many_O_each_metal_has)": "Ga at 1.92 Å (4 O), Zn at 2.05 Å (3 O), Zn at 2.28 Å (5 O); H at 1.008 Å", "from_the_defect_Å": 1.01, "in_the_perfect_film": "Ga at 1.80 Å (4 O), Zn at 1.90 Å (4 O), Zn at 1.97 Å (5 O)", "moved_from_there_Å": 0.29, "in_the_perfect_film_in_r²SCAN": {"C_Q_MHz": 4.25, "η": 0.89}, "C_Q_MHz": {"r²SCAN": 3.61, "LAK": -3.83, "HSE06": 3.68}, "η": {"r²SCAN": 0.96, "LAK": 0.91, "HSE06": 0.94}}, {"nucleus": "⁷¹Ga of atom 9", "is": "a metal with a share of the trapped electrons", "neighbours": "O at 1.85, 1.88 and 1.90 Å; nearest metal Zn at 2.49 Å", "from_the_defect_Å": 4.39, "in_the_perfect_film": "O at 1.81, 1.82, 1.82 and 1.88 Å; nearest metal Zn at 2.77 Å", "moved_from_there_Å": 0.31, "s_electrons_gained_in_r²SCAN": 0.07, "in_the_perfect_film_in_r²SCAN": {"C_Q_MHz": 8.0, "η": 0.88}, "C_Q_MHz": {"r²SCAN": -11.8, "LAK": -12.9, "HSE06": -12.9}, "η": {"r²SCAN": 0.82, "LAK": 0.74, "HSE06": 0.75}}], "other_atoms_within_4_Å": {"columns": "the atom (and its neighbours), its distance from the defect in Å, C_Q in MHz in the perfect film in r²SCAN, the same here in r²SCAN, LAK and HSE06, and η here in r²SCAN", "rows": ["O 161 (Ga2Zn) 1.56 5.69 -3.66 -3.41 -3.83 0.95", "Ga 12 (4 O) 2.33 -17.4 20.0 20.2 21.0 0.71", "Zn 56 (3 O, was 4 O) 2.42 24.8 -20.7 -21.6 -21.7 0.82", "Ga 33 (5 O, was 4 O) 2.52 11.1 -15.9 -16.0 -16.5 0.53", "Ga 32 (4 O) 2.54 15.2 13.1 13.3 13.7 0.67", "O 136 (Ga2Zn) 2.54 5.19 5.27 4.93 5.44 0.29", "Zn 66 (5 O) 2.70 17.0 33.8 34.7 33.9 0.38", "O 72 (Ga2Zn) 2.78 4.96 5.01 4.59 5.22 0.53", "Zn 58 (4 O) 2.90 -26.6 -30.0 -30.1 -31.5 0.29", "O 155 (Ga2Zn2) 3.05 2.58 2.52 2.37 2.63 0.59", "O 131 (Ga2Zn) 3.07 5.05 5.55 5.23 5.70 0.20", "O 154 (Ga3) 3.14 5.92 5.43 5.07 5.63 0.20", "O 98 (Ga2Zn) 3.28 5.80 5.85 5.45 6.04 0.36", "Ga 47 (4 O) 3.52 13.5 12.8 12.9 13.3 0.61", "O 76 (Ga3) 3.57 6.31 6.38 5.99 6.57 0.07", "O 158 (Ga2Zn2, was GaZn2) 3.67 -3.89 -3.41 -3.26 -3.51 0.90", "O 93 (Ga2Zn2) 3.68 3.18 2.96 2.78 3.06 0.71", "Ga 24 (4 O) 3.78 -13.1 16.8 16.9 17.5 0.31", "Zn 49 (4 O) 3.82 -23.9 -4.3 -5.0 -5.0 0.77", "O 109 (Ga2Zn) 3.86 5.08 5.46 5.12 5.60 0.76", "O 104 (Ga2Zn) 3.88 -4.83 -5.26 -4.96 -5.46 0.85", "Ga 4 (4 O) 3.89 21.2 -20.6 -20.6 -21.7 0.63", "O 103 (Ga2Zn) 3.93 5.70 5.74 5.30 5.95 0.28"]}, "run_times": ["r²SCAN ground state, with core levels and field gradients, in VASP, 2 runs (168 to 169 atoms): 380 to 568 s each on 16 vCPUs (AMD EPYC).", "LAK ground state, with core levels and field gradients, in VASP (169 atoms): 827 s on 16 vCPUs (AMD EPYC).", "HSE06 ground state, with core levels and field gradients, in VASP (169 atoms): 4,445 s on 16 vCPUs (AMD EPYC)."]}